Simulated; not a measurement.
{"formula": "BaRhPuO6", "space_group": "P-31c", "property": "effective masses", "method": {"name": "r²SCAN without spin–orbit coupling or phonons, as the bare bands' conductivity masses, averaged over each edge's carriers at 300 K", "program": "The DFT code and BoltzTraP2 26.3.1"}, "notes": ["A carrier's mass is the harmonic mean over directions.", "The distance to the next band is the least at one k-point, among the states within 0.1 eV of the edge.", "The moments are held in their order, which a real crystal may have lost at 300 K. Another order, even of nearly the same energy, can halve or double a heavy mass.", "Values are capped at 50 mₑ. A heavier mass is only rough, and the interpolation's noise can make it far too light.", "In reality an actinide's 5f bands are much changed by spin–orbit coupling and by correlation, which are left out, so the figures for any edge that is made of them are only a rough guide.", "The remaining notes are on the crystal's structure and ground state.", "A partly filled 5f shell has several states in r²SCAN, and a calculation can end in one that is up to 0.1 eV per atom above the lowest, with another gap and another ranking of the magnetic orders.", "r²SCAN puts the filled 5f levels of plutonium too high and the empty ones too low, so the real gap may be much wider than r²SCAN's, as it was by 1.5 to 2 eV in our tests of three dioxides.", "With spin–orbit coupling a gap in r²SCAN is usually too narrow, so it needn't be nearer the real one than the gap without.", "r²SCAN can choose the wrong magnetic order, or give one to a crystal that really has none."], "caution": "Some of these results are doubtful; see the notes after them.", "structure": {"cell": {"a": 5.244, "c": 12.004}, "sites": [["Ba", "2b", 0, 0, 0], ["Rh", "2c", "1/3", "2/3", 0.25], ["Pu", "2d", "2/3", "1/3", 0.25], ["O", "12i", 0.0011, 0.3633, 0.1554]], "relaxed_in": "r²SCAN", "starting_structure": "a calculated one from the Alexandria database"}, "values": {"electron_mass_mₑ": 6.9, "electron_masses_by_direction_mₑ": {"in the ab plane": 4.6, "along c": "over 50"}, "electron_density_of_states_mass_mₑ": 12, "effective_density_of_conduction_states_at_300_K_per_cm3": 1e+21, "conduction_bottom_at": "M", "distance_to_the_next_conduction_band_of_its_spin_eV": 0.03, "hole_mass_mₑ": 3.4, "hole_masses_by_direction_mₑ": {"in the ab plane": 3.5, "along c": 3.3}, "hole_density_of_states_mass_mₑ": 5.7, "effective_density_of_valence_states_at_300_K_per_cm3": 3.4e+20, "valence_top_at": "Γ", "distance_to_the_next_valence_band_of_its_spin_eV": 0.0}, "ground_state": {"method": "r²SCAN", "program": "dft", "energy_above_hull_meV_per_atom": 99, "magnetic_order": "antiferromagnetic", "kind_of_order_is_decided_in_this_method": false}, "notes_on_the_results": {"notes": ["Electrons, whose edge lies at M: 4.63 mₑ in the ab plane and 3800 along c, with a harmonic mean of 6.95. Their density-of-states mass, with all bands and valleys, is 12.0 mₑ. At the edge's own wavevector, the next band of its spin lies 0.24 eV higher. Among the states within 0.1 eV of the edge, that vertical distance falls to about 0.03 eV.", "Two bands of one spin meet at the valence top, to within 5 meV.", "The gap of these bands, 0.74 eV, is well under HSE06's, 1.76, so their edges may be other states than the real ones, or have other shapes.", "The remaining notes are on the crystal's structure and ground state.", "The ground state's moments on plutonium are the spins alone, without the orbital moments that spin–orbit coupling brings. The real moments on plutonium, and their order, may be quite different, or they may vanish.", "The magnetic order is undecided, since the lowest states are too close to rank with confidence."], "on_the_method": {"known_error": "We have no test on magnets or on bands as narrow as its electrons' and holes', whose masses depend strongly on the functional, and whose real carriers often hop as small polarons."}}, "run_times": {"this_property": ["r²SCAN single point with band energies, 5 runs (18 atoms, 147 k-points, spin-polarised): from 46 s (bands at 35 k-points) to 6.0 min (bands at 320 k-points) on 16 vCPUs (Intel Xeon), summing to 13 min.", "BoltzTraP2, band interpolation and Boltzmann transport (18 atoms, 20 bands, 207 irreducible k-points): 9 s on 4 vCPUs (AMD EPYC).", "Together these used 3.4 vCPU-hours."]}}